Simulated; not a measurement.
{"formula": "CrMn2Co", "space_group": "P4/mmm", "property": "magnetocrystalline anisotropy and orbital moments", "method": {"name": "r²SCAN with spin–orbit coupling, in the projected form, by second variation, summed by tetrahedra", "program": "dft", "known_error": "On 20 ferromagnetic metals in our tests, given their measured structures and orders, it had the measured easy direction for 16 and the anisotropy constant within a factor of two for 10, but another order can reverse its sign. r²SCAN has no unique form for spins that can tilt. On 60 random magnets with small cells, in the DFT code but with smearing, older PAW data and coarser k-meshes, the spin–orbit part in its multicollinear form, which we trust less, differed from the projected form's by a median of 21%, and had the other sign for 6. In the projected form, second variation came within 10% of self-consistent runs for 56 of the 58 of those that had both."}, "notes": ["In the calculated order, spins are parallel out to 2.50 Å, and opposed in all of the Cr–Mn pairs at 2.57 Å and in none of the Mn–Mn pairs at 2.76 Å. The real crystal's pattern can be another.", "The anisotropy is for 0 K, and includes the dipolar energy. We haven't tested the orbital moments against measurements.", "The remaining notes are on the crystal's structure and ground state.", "r²SCAN puts the magnetic metals Cr, Fe and Co too low in energy beside many of their compounds, so one that has been made can seem unstable, most of all where that element is among its competing phases.", "r²SCAN can give a metal moments that are too large, or that the real one lacks, and can choose the wrong order.", "r²SCAN's large moments on Mn made several metals' volumes over 5% too large in our tests."], "caution": "The crystal's structure or ground state is in some doubt; see the notes after the results.", "structure": {"cell": {"a": 2.955, "c": 5.765}, "sites": [["Cr", "1a", 0, 0, 0], ["Mn", "2h", 0.5, 0.5, 0.2608], ["Co", "1b", 0, 0, 0.5]], "relaxed_in": "r²SCAN", "starting_structure": "a calculated one from the Alexandria database"}, "values": {"anisotropy_constant_MJ_per_m3": -0.96, "anisotropy_energy_meV_per_magnetic_atom": -0.075, "easy_plane_at_right_angles_to": "c", "direction_is_clear_of_the_k_point_error": true, "field_that_turns_it_out_of_the_plane_T": 2.1, "spin_magnetisation_T": 1.16, "orbital_moments_μB": {"spins along c": {"Cr": -0.012, "Mn": 0.01, "Co": 0.051}, "spins along a": {"Cr": -0.013, "Mn": 0.01, "Co": 0.051}}}, "ground_state": {"method": "r²SCAN", "program": "dft", "energy_above_hull_meV_per_atom": 12, "magnetic_order": "ferrimagnetic"}, "notes_on_the_results": {"notes": ["Spin–orbit coupling is added to the collinear state by second variation. In r²SCAN the spin moments within atomic spheres are Cr −2.83, Mn 3.26, Co 1.69 μB. The magnetic atoms are taken to be those of Cr, Mn and Co.", "The spins lie in the plane at right angles to c. Along c they cost 0.075 meV per magnetic atom more, so K = −0.96 MJ/m³, to within about 0.01 from the k-points and how they are summed.", "In meV per magnetic atom, the energy along a less that along c is made of −0.033 from spin–orbit coupling in second variation with smearing, −0.001 from removing the smearing and −0.041 from the dipolar fields between the atoms (without a sample's shape). Half the change in each element's spin–orbit energy is Cr −0.015, Mn +0.004, Co −0.023. That splits what two elements cause together equally between them, and would add up to the first part if second order were exact.", "Orbital moments are means over a site's atoms, projected on orthogonalised (Löwdin) atomic orbitals, in second variation, and positive where parallel to the atom's spin.", "As a magnet it has no easy axis, and so no magnetic hardness.", "The dipolar part is summed over the spin density of the run without spin–orbit coupling. It leaves out each atom's field on itself, taking an atom to be all the points that lie nearest to it. With touching spheres as the atoms, it would be −0.040 meV per magnetic atom, in place of −0.041.", "In its projected form, r²SCAN sees the spin density only along the direction that is being tested, so a tilt of the spins away from that direction has no exchange field.", "The finest k-mesh has 9,464 points. The directions' energies are summed on it by tetrahedra, which have no smearing but converge more slowly with the k-mesh. The density, the spin and orbital moments and the elements' shares have a Gaussian smearing of 0.1 eV. The PAW data and the cutoff, of 561 eV, are the defaults of the DFT code.", "The remaining notes are on the crystal's structure and ground state.", "Another structure of this formula, one from the Materials Project in space group Fm-3m, lies 9 meV per atom below the crystal."]}, "run_times": {"this_property": ["r²SCAN single point (4 atoms, 1,183 k-points, spin-polarised): 15 s on 4 vCPUs (Intel Xeon).", "NumPy and SciPy, dipolar sum over the spin density: 2 s on 4 vCPUs (Intel Xeon).", "r²SCAN single point with force-theorem magnetic anisotropy, continued from the converged state (4 atoms, 1,183 k-points, 9,464-point k-mesh for the non-self-consistent bands, spin-polarised): 2.1 min on 4 vCPUs (Intel Xeon).", "Together these used 9.4 vCPU-minutes."]}}